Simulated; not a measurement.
{"formula": "Ag5VO4F2", "space_group": "Amm2", "property": "electronic permittivity and Born charges", "method": {"name": "HSE06 perturbation theory, with the ions held, on the structure from r²SCAN", "program": "dft", "known_error": "In our tests of HSE06 on 19 crystals without moments, the electronic permittivity was typically 2% from the measured one, and at worst 35% too low."}, "notes": ["The indices and the reflectance, at normal incidence, hold well below the gap and above the vibrations, and the polarisability is by Clausius and Mossotti's relation. A single permittivity is a mean over directions, and the single index and the reflectance follow from the mean electronic permittivity. The principal indices are listed lowest first, and the birefringence is their spread.", "Tensors have x along a and y in the plane of a and b, and a Born tensor is that of the atom at its site's listed position, with a row for each direction of the field. An element's sites are numbered in the structure's order.", "The structure's stability wasn't tested in HSE06.", "The remaining notes are on the crystal's structure and ground state.", "r²SCAN puts Cu's and Ag's filled d levels too high, so such a compound's gap is typically 0.8 to 1.5 eV too narrow, and can close."], "caution": "Some of these results are doubtful; see the notes after them.", "structure": {"cell": {"a": 6.962, "b": 8.994, "c": 5.486}, "sites": [["Ag", "2a", 0, 0, 0], ["Ag", "8f", 0.2508, 0.1645, 0.3723], ["V", "2b", 0.5, 0, 0.8457], ["O", "4c", 0.3033, 0, 0.0364], ["O", "4e", 0.5, 0.1568, 0.6656], ["F", "4d", 0, 0.1875, 0.6635]], "relaxed_in": "r²SCAN", "starting_structure": "a calculated one from the Alexandria database"}, "values": {"electronic_permittivity": 4.39, "refractive_index": 2.1, "principal_refractive_indices": [2.041, 2.116, 2.131], "birefringence": 0.09, "reflectance_below_the_gap": 0.125, "electronic_polarisability_Å3_per_formula_unit": 21.8, "electronic_permittivity_tensor": [[4.48, 0, 0], [0, 4.16, 0], [0, 0, 4.54]], "born_charges_e": [{"site": "Ag1", "mean": 1.16, "tensor": [[1.4, 0, 0], [0, 1.23, 0], [0, 0, 0.83]]}, {"site": "Ag2", "mean": 1.38, "tensor": [[1.48, -0.17, -0.09], [-0.14, 1.17, 0.01], [0.11, 0.1, 1.48]]}, {"site": "V", "mean": 4.48, "tensor": [[4.3, 0, 0], [0, 4.38, 0], [0, 0, 4.76]]}, {"site": "O1", "mean": -2.06, "tensor": [[-2.96, 0, 1.69], [0, -1.08, 0], [1.52, 0, -2.14]]}, {"site": "O2", "mean": -2.03, "tensor": [[-1.13, 0, 0], [0, -2.82, 1.14], [0, 1.42, -2.15]]}, {"site": "F", "mean": -1.48, "tensor": [[-1.72, 0, 0], [0, -1.25, -0.07], [0, 0.03, -1.47]]}]}, "ground_state": {"method": "r²SCAN", "program": "dft", "energy_above_hull_meV_per_atom": 24, "magnetic_order": "none"}, "notes_on_the_results": {"notes": ["Where the gap without exact exchange is narrow or closed, as it is here, HSE06's electronic permittivity can be far off.", "The remaining notes are on the crystal's structure and ground state.", "In a separate calculation of its elastic constants at 0 K, a strain lowered the structure's energy, so it came out mechanically unstable. These values are for it undistorted."]}, "run_times": {"this_property": ["HSE06 single point (12 atoms, 48 k-points): 27 s on 16 vCPUs (Intel Xeon).", "HSE06 DFPT permittivity and Born charges with their ground state (12 atoms, 48 k-points, further k-points of its own for the field's response): 92 s on 16 vCPUs (Intel Xeon).", "Together these used 32 vCPU-minutes."]}}